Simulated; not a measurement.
{"formula": "C14H8O3", "space_group": "P2_12_12", "property": "electric field gradients and quadrupole couplings", "method": {"name": "r²SCAN+rVV10", "program": "dft", "known_error": "In our tests on 74 crystals, 83 quadrupole couplings of various elements lay typically 10% from the measured ones, and within 25% four times in five, though small ones can be far off."}, "notes": ["The gradients are for atoms at rest. Vzz is the tensor's principal value of largest size. A coupling is the size of eQVzz/h, for the isotope's tabulated quadrupole moment Q (Stone, IAEA, INDC(NDS)-0833, 2021). A site's number counts its element's sites in the structure's order.", "Our tests had no ²H. Where water or a CH₃, NH₃ or NH₄ group turns, a measured coupling is an average, and can be far smaller.", "The remaining notes are on the crystal's structure and ground state.", "In a crystal of molecules, the gap in r²SCAN+rVV10 was typically 35 to 45% narrower than by G₀W₀ in our tests."], "caution": "Some of these results are doubtful; see the notes after them.", "structure": {"cell": {"a": 3.75, "b": 17.026, "c": 7.312}, "sites": [["C", "4c", 0.0386, 0.0919, 0.3821], ["C", "4c", 0.0637, 0.0409, 0.2311], ["C", "4c", 0.1025, 0.9297, 0.5627], ["C", "4c", 0.1427, 0.1706, 0.3668], ["C", "4c", 0.1849, 0.6492, 0.944], ["C", "4c", 0.2012, 0.0721, 0.0682], ["C", "4c", 0.2133, 0.6991, 0.794], ["H", "4c", 0.0716, 0.6696, 0.0716], ["H", "4c", 0.1165, 0.2081, 0.4856], ["H", "4c", 0.124, 0.7595, 0.8017], ["H", "4c", 0.2252, 0.0347, 0.9494], ["O", "2a", 0, 0, 0.6402], ["O", "4c", 0.2256, 0.3867, 0.3407]], "relaxed_in": "r²SCAN+rVV10", "starting_structure": "a measured one from the Crystallography Open Database"}, "values": {"sites": {"C1": {"Vzz_1e21_V_per_m2": -1.61, "asymmetry": 0.82}, "C2": {"Vzz_1e21_V_per_m2": 2.58, "asymmetry": 0.39}, "C3": {"Vzz_1e21_V_per_m2": -4.07, "asymmetry": 0.52}, "C4": {"Vzz_1e21_V_per_m2": 3.22, "asymmetry": 0.26}, "C5": {"Vzz_1e21_V_per_m2": 3.62, "asymmetry": 0.01}, "C6": {"Vzz_1e21_V_per_m2": 3.03, "asymmetry": 0.24}, "C7": {"Vzz_1e21_V_per_m2": 3.15, "asymmetry": 0.06}, "H1": {"Vzz_1e21_V_per_m2": 2.86, "asymmetry": 0.04, "isotope": "2H", "quadrupole_coupling_size_MHz": 0.197, "highest_NQR_line_MHz": 0.15}, "H2": {"Vzz_1e21_V_per_m2": 2.88, "asymmetry": 0.06, "isotope": "2H", "quadrupole_coupling_size_MHz": 0.199, "highest_NQR_line_MHz": 0.152}, "H3": {"Vzz_1e21_V_per_m2": 2.84, "asymmetry": 0.05, "isotope": "2H", "quadrupole_coupling_size_MHz": 0.197, "highest_NQR_line_MHz": 0.15}, "H4": {"Vzz_1e21_V_per_m2": 2.84, "asymmetry": 0.06, "isotope": "2H", "quadrupole_coupling_size_MHz": 0.197, "highest_NQR_line_MHz": 0.151}, "O1": {"Vzz_1e21_V_per_m2": 15.7, "asymmetry": 0.13, "Vzz_axis": "at 24° to its shortest bond (to C)", "isotope": "17O", "quadrupole_coupling_size_MHz": 9.73, "highest_NQR_line_MHz": 2.91}, "O2": {"Vzz_1e21_V_per_m2": -15.6, "asymmetry": 0.13, "Vzz_axis": "at 89° to its shortest bond (to C)", "isotope": "17O", "quadrupole_coupling_size_MHz": 9.64, "highest_NQR_line_MHz": 2.88}}}, "ground_state": {"method": "r²SCAN+rVV10", "program": "dft", "energy_above_hull_meV_per_atom": 233, "magnetic_order": "none"}, "notes_on_the_results": {"notes": ["By Löwdin's projections, O1's p orbital along the axis of Vzz holds 1.27 electrons, and the two across it 1.71 each on average; O2's p orbital along the axis of Vzz holds 1.81 electrons, and the two across it 1.46 each on average. These counts move charge from anions to cations, so they compare only between sites with like neighbours, and to about 0.03 electron. In our tests such counts followed large changes of a gradient, but not always those of about 10%.", "Where the asymmetry is near 1, Vzz's sign and axis say little."]}, "run_times": {"this_property": ["r²SCAN+rVV10 single point with electric field gradients (50 atoms, 100 k-points): 20 s on 16 vCPUs (Intel Xeon).", "r²SCAN+rVV10 single point (50 atoms, 100 k-points): 25 s on 16 vCPUs (Intel Xeon).", "Together these used 12 vCPU-minutes."]}}